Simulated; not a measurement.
{"formula": "Ba2MgGa2P4", "space_group": "C2/m", "property": "point defect", "of": {"defect": "Si on Ga's site"}, "method": {"name": "HSE06 supercell at one k-point, with the atoms held where r²SCAN left them after a search in PBEsol, and corrected for its size", "program": "VASP 6.6.1, with our DFT code for the band gap and the permittivities, and pydefect 0.10.1 for the correction"}, "notes": ["Charges from +1 to −1 were calculated, in a supercell of 54 atoms whose images lie 10.6 Å apart. There, at one mean-value k-point, away from Γ, VASP relaxed twelve defect structures with PBEsol, and then, with r²SCAN, the best at each charge that the defect held. A relaxation stops, often at its first step in the second functional, once it is predicted to gain under 4 meV more in the first or 8 meV in the second, and that gain is counted. One that runs out of steps may have up to 50 meV left. The size correction (after Kumagai and Oba) uses a static permittivity of 18 to 36 by axis.", "Only the nearest neighbours are listed, so longer bonds may be left out.", "A shallow level's depth isn't the hybrid's own, since the model takes its mass and permittivity from the study in r²SCAN."], "caution": "Some of these results are doubtful; see the notes after them.", "values": {"host_band_gap_eV": 0.91, "stable_charges": [1, 0], "transition_levels": [{"charges": "+1/0", "above_valence_band_eV": 0.9, "below_conduction_band_eV": 0.01, "kind": "shallow donor"}]}, "structure": {"cell": {"a": 15.57, "b": 3.944, "c": 7.37, "beta": 108.85}, "sites": [["Ba", "4i", 0.1223, 0, 0.5443], ["Mg", "2a", 0, 0, 0], ["Ga", "4i", 0.3335, 0, 0.0152], ["P", "4i", 0.214, 0, 0.1839], ["P", "4i", 0.4794, 0, 0.2307]], "relaxed_in": "r²SCAN", "starting_structure": "a calculated one from the Alexandria database"}, "ground_state": {"method": "r²SCAN", "program": "our DFT code", "energy_above_hull_meV_per_atom": 72, "magnetic_order": "none"}, "notes_on_the_results": {"notes": ["VASP then ran HSE06 on three of the defect's structures and on the perfect cell, with the atoms held. Those are the states that were stable in r²SCAN or might become so, and the hybrid hasn't tested any other charge. The valence-band top is the perfect cell's highest level, moved by r²SCAN's step from its k-point to the true top, and the gap of 0.9 eV is HSE06's by our DFT code.", "As the Fermi level rises through the gap, the defect's charge goes from +1 to 0. (+1/0) is shallow: no deeper state of its electron was found, and a hydrogen-like model with a calculated band mass of 0.45 free-electron masses binds it by roughly 0.011 eV. No negative state was found to be stable in the gap (though the crossing (+1/−1) lies only 0.13 eV inside the conduction band).", "Counting from the valence-band top, the study from r²SCAN's energies, in the same gap, has (+1/0) shallow, about 0.011 eV from the conduction-band bottom by a hydrogen-like model.", "At a charge of +1, it has 4 P at 2.19 to 2.33 Å, where Ga had 4 P at 2.31 to 2.55 Å (of which 1 P is now 4.08 Å away), and lies 1.2 Å off the site.", "In HSE06 some of the charge is in a band at a charge of 0, so that state is left out.", "These further numbers aren't settled. A state at a charge of 0 isn't counted, since some of the charge is in a band. If it is counted, then by HSE06's own states, at +1, 0 and −1, (+1/0) lies 0.25 eV inside the conduction band. The energy of so spread an electron depends on the cell. At its one k-point, the perfect crystal's lowest empty level lies 0.43 eV above the conduction-band bottom, and the electron gains up to 0.10 eV by exchange with itself.", "The remaining notes are on the crystal's structure and ground state.", "At its size, the gap in r²SCAN is typically 20 to 40% too narrow, by our tests, and can be under half the real one."], "on_the_method": {"known_error": "Twenty donors' levels were 0.13 eV from measured ones on average, but the eight deeper than 0.1 eV were 0.3 off and the worst 1.2."}}, "run_times": {"this_property": ["Our DFT code, r²SCAN single point (9 atoms, 48 k-points): 11 s on 4 vCPUs (AMD EPYC).", "Our DFT code, HSE06 single point with band energies (9 atoms, 80 k-points, bands at 5 k-points): 2.4 min on 16 vCPUs (AMD EPYC).", "Our DFT code, r²SCAN single point with band energies (9 atoms, 96 k-points, bands at 4 k-points): 13 s on 4 vCPUs (AMD EPYC).", "Our DFT code, r²SCAN DFPT Γ-point phonons, permittivity and Born charges with their ground state (9 atoms, 135 k-points, 450-point k-mesh for the density and further k-points of its own for the field's response): 72 s on 16 vCPUs (AMD EPYC).", "pydefect, finite-size charge corrections, 12 runs: 2 to 3 s each on 4 vCPUs (AMD EPYC), summing to 27 s.", "Its runs, timed or not, include those on the perfect crystal, and the semilocal search for the defect's structures."]}}